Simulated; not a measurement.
{"title": "Cl* + H* → HCl(g), at the two atoms of one dimer (Si–Cl and Si–H) on otherwise H-covered Si(001)-2×1, with one Ge atom just under the site", "sort": "recombinative desorption", "process": "epitaxy on Si from the vapour, or its doping, pretreatment or contamination", "equation": "Cl* + H* → HCl(g)", "surface": "H-covered Si(001)-2×1, with one Ge atom just under the site: rows of dimers, eight to a cell. Each dangling bond bears H, except at the reacting site. The site is the two atoms of one dimer (Si and Si), of which the first bears Cl and the second H. In the equation, * marks a group on the surface.", "series": [{"series": "recombinative desorption, as a guest atom changes (reaction: Cl* + H* → HCl(g); crystal: Si; face: (001)-2×1; cover of the other sites: H; at the two atoms of one dimer (Si–Cl and Si–H))", "what_changes": "a guest atom", "here": "with one Ge atom just under the site"}, {"series": "recombinative desorption, as the reaction changes (crystal: Si; face: (001)-2×1; cover of the other sites: H; site: the two atoms of one dimer; a guest atom: with one Ge atom just under the site)", "what_changes": "the reaction", "here": "Cl* + H* → HCl(g), at the two atoms of one dimer (Si–Cl and Si–H)"}, {"series": "recombinative desorption, as the cover of the other sites changes (reaction: Cl* + H* → HCl(g); crystal: Si; face: (001)-2×1; a guest atom: with one Ge atom just under the site; at the two atoms of one dimer (Si–Cl and Si–H))", "what_changes": "the cover of the other sites", "here": "H"}, {"series": "recombinative desorption, as the site changes (reaction: Cl* + H* → HCl(g); crystal: Si; face: (001)-2×1; cover of the other sites: H; a guest atom: with one Ge atom just under the site)", "what_changes": "the site", "here": "at the two atoms of one dimer (Si–Cl and Si–H)"}], "method": {"slab": "The slab has 7 atomic layers, and was built at the bulk's r²SCAN+rVV10 lattice constants. Its lowest two layers are held, as is the underside's ending of H. The top's reconstruction and cover were chosen, and weren't tested against others. For this record DFT relaxed all but the 64 held atoms of the slab's 160 (GeSi₁₁₁H₄₇Cl), in a periodic cell of 15.37 by 15.37 Å at 90° (2.36 nm²) that is 25 Å high.", "dft": "Plane-wave PAW DFT in our DFT code, with a cutoff of 510 eV (around which the plane waves fade out), the single k-point (0.25, 0.25), Gaussian smearing of 0.02 eV and a dipole correction. Each gas is one molecule in a box, at the same cutoff. Structures were converged on r²SCAN+rVV10's own forces, to 0.03 eV/Å unless a doubt says otherwise, by our optimiser, in which a learned potential only chooses the next point. Each energy is then a single point with a search for lower electronic states, magnetic ones included. The values in HSE06-D3(BJ), rev-vdW-DF2, RPBE and ωB97M-V are such single points on r²SCAN+rVV10's structures, and not those methods' own minima or saddles. RPBE has no dispersion term, so can put a state that dispersion binds, as it does a large adsorbed molecule, far too high.", "search": "Paths were searched with the potential PET-MAD (PET-MAD-S 1.6, learned from r²SCAN without spin), with D3(BJ) added. From 3 choices of reacting atoms it relaxed 95 poses with the bonds half made, tried to climb from 3 of them to saddles, and drove the bonds from 10 other starts, and found 5 paths, repeats included. 2 of the lowest paths were then tried in DFT. The record gives one that runs downhill from the gas if there is one, and otherwise the lowest, preferring those without side reactions. A lower path, or another reaction altogether, may exist.", "clusters": "A value “on a cluster” is the slab's in ωB97M-V, plus the named method's less ωB97M-V's on H13ClGeSi8, which is cut from each structure around the reacting atoms, with H on its 12 cut bonds. A gas is its own cluster. Those runs are our DFT code's, all-electron and scalar-relativistic, with the functionals in x2c-TZVPPall with added diffuse functions, and with no counterpoise correction. CCSD(T) is on restricted Hartree–Fock orbitals, with a frozen core and frozen natural orbitals, in x2c-TZVPPall, and MP2 adds the step to x2c-QZVPPall with diffuse functions, without extrapolating. Whatever the cluster leaves out, such as most of a molecule's binding by dispersion, stays the hybrid's. As a test of the cut, the change from r²SCAN+rVV10 to ωB97M-V in the reaction energy differs by 0.04 eV between cluster and slab, or 1% of that value.", "zero_point_terms": "They are harmonic, from the vibrations of 8 atoms at and around the reacting bonds, with all the others held. Each is for r²SCAN+rVV10's own states, and needn't suit a method whose value is between others."}, "known_errors": ["This sort of step missed our check against measurements. Against 6 measured barriers to the desorption of H₂ from Si, Ge and diamond, and of HCl and HBr from Ge, with zero-point terms added and the lowest of our mechanisms for each, r²SCAN+rVV10 was off by 0.33 eV on average (15% of their mean size), and too high in 4. On the same structures the error was 0.34 eV (15%) in HSE06-D3(BJ), 0.43 eV (19%) in rev-vdW-DF2, 0.49 eV (21%) in RPBE. Of 8 differences over 0.3 eV between those cases, r²SCAN+rVV10 had the right sign in 8, and was off by 0.63 eV (39%) on average. Most of the references rest on desorption peaks with an assumed prefactor, and are uncertain by about 15%. The largest misses, on diamond, are each for one mechanism. ", "In 94 random steps of this kind, a second search with two to four times the tries found a path more than 0.1 eV lower, or one with no barrier, in 6, where barriers averaged 1.0 eV. Six slower ones hadn't ended, and neither search can find a mechanism that wasn't among its routes.", "On our structures, mostly of non-metals, VASP's single points repeated 133 of r²SCAN+rVV10's barriers to 0.008 eV on average (1% of their mean size), and 159 reaction energies to 0.012 eV (1%). A finer k-mesh moved such values by under 0.01 eV on average (under 1%), and by 0.17 eV at most.", "Energies are electronic ones, extrapolated to no smearing, with no zero-point, thermal or entropy terms and no spin–orbit coupling. They hold for this slab and coverage, and the slab's size wasn't varied for this case."], "reacting_bonds": {"site_and_mechanism": "the two groups join and leave", "bonds_to_form": ["Cl160–H159"], "bonds_to_break": ["Si12–H159"], "bonds_free_to_break_or_stay": ["Si11–Cl160"]}, "outcome": "No saddle was found. The atoms were dragged into the product's bonding, and fell out of it when they were let go. So as far as it was followed, the step needs only the rise to the products apart. The rest of the way to the gas wasn't calculated.", "values": [{"quantity": "rise with no saddle", "definition": "The energy of the products apart less that of the surface before the step. r²SCAN+rVV10 found no saddle on the way. The other methods didn't test for one.", "eV": {"r²SCAN+rVV10": 3.07, "CCSD(T) on a cluster": 3.04, "HSE06-D3(BJ)": 3.01, "rev-vdW-DF2": 2.8, "RPBE": 2.49, "ωB97M-V": 3.17}, "agreement": "The slab's 4 methods with dispersion span 0.37 eV, or 12% of r²SCAN+rVV10's value.", "zero_point_term_to_add_eV": {"r²SCAN+rVV10": -0.08}}, {"quantity": "reaction energy", "definition": "The energy of the products apart less that of the surface before the step. It's negative where the step releases energy. The surface after is the lowest of 3 relaxed forms.", "eV": {"r²SCAN+rVV10": 3.07, "CCSD(T) on a cluster": 3.04, "HSE06-D3(BJ)": 3.01, "rev-vdW-DF2": 2.8, "RPBE": 2.49, "ωB97M-V": 3.17}, "agreement": "The slab's 4 methods with dispersion agree on the sign, and span 0.37 eV, or 12% of r²SCAN+rVV10's value. RPBE, without dispersion, has the same sign as r²SCAN+rVV10.", "zero_point_term_to_add_eV": {"r²SCAN+rVV10": -0.08}}], "states": {"about": "All of these are r²SCAN+rVV10's, unless a key names another method. An atom's number is its place in the cell, and a bonded neighbour is any atom within about 1.3 times the sum of the covalent radii, which at a saddle can be a mere contact. Energies count from the surface before the step, with any arriving gas far away. Stiff vibrations are the harmonic ones above 1300 cm⁻¹, of the atoms around the reacting bonds alone. Bader's charges are left out where their basins were doubtful, and on a slab with covalent bonds between like atoms, where their signs can mislead. Löwdin's are on another scale, and are too positive by the electrons that their orbitals miss, as their mean shows. A slab's gap and edges are those of the whole thin slab at its k-points, surface states and underside included, so they aren't the material's own. Those points omit Γ, so they can overstate even the slab's gap, and serve only to compare states. Where a molecule has no bound empty level, its LUMO is a state of its box. The dipole is the whole cell's, and is positive where its positive end is on top.", "in_order": [{"state": "the surface before the step", "is": "a minimum", "energy_eV": 0.0, "lengths_Å": {"Cl160–H159": 3.7, "Si12–H159": 1.49, "Si11–Cl160": 2.08}, "stiff_vibrations_per_cm": [2163], "bonded_neighbours_Å": {"Si11": "Cl160 2.08, Si27 2.35, Si12 2.41, Ge23 2.39", "Si12": "H159 1.49, Si28 2.35, Si24 2.36, Si11 2.41", "H159": "Si12 1.49", "Cl160": "Si11 2.08"}, "loewdin_charges_e": {"Si11": 0.4, "Si12": 0.14, "H159": -0.04, "Cl160": -0.24, "mean of all atoms": 0.04}, "gap_eV": {"r²SCAN+rVV10": 1.97, "HSE06-D3(BJ)": 2.43}, "band_edges_from_the_vacuum_eV": {"r²SCAN+rVV10": {"highest_filled": -5.47, "lowest_empty": -3.5}, "HSE06-D3(BJ)": {"highest_filled": -5.73, "lowest_empty": -3.3}}, "dipole_e_Å": 0.07}, {"state": "the path's start", "is": "a minimum", "energy_eV": 0.0, "lengths_Å": {"Cl160–H159": 3.71, "Si12–H159": 1.49, "Si11–Cl160": 2.08}}, {"state": "the path's end", "is": "no minimum, but the point to which the atoms were dragged", "energy_eV": 2.37, "lengths_Å": {"Cl160–H159": 1.68, "Si12–H159": 2.06, "Si11–Cl160": 2.21}}, {"state": "the surface after the step", "is": "a minimum", "bonded_neighbours_Å": {"Si11": "Si12 2.30, Si27 2.33, Ge23 2.36", "Si12": "Si11 2.30, Si28 2.38, Si24 2.38"}, "loewdin_charges_e": {"Si11": 0.25, "Si12": -0.14, "mean of all atoms": 0.04}, "gap_eV": {"r²SCAN+rVV10": 1.23, "HSE06-D3(BJ)": 1.62}, "band_edges_from_the_vacuum_eV": {"r²SCAN+rVV10": {"highest_filled": -5.15, "lowest_empty": -3.92}, "HSE06-D3(BJ)": {"highest_filled": -5.34, "lowest_empty": -3.72}}, "dipole_e_Å": 0.14}, {"state": "the leaving gas", "is": "a molecule of HCl", "lengths_Å": {"Cl160–H159": 1.28}, "stiff_vibrations_per_cm": [2970], "bonded_neighbours_Å": {"H159": "Cl160 1.28", "Cl160": "H159 1.28"}, "loewdin_charges_e": {"H159": 0.28, "Cl160": -0.19, "mean of all atoms": 0.05}, "homo_lumo_gap_eV": {"r²SCAN+rVV10": 7.77, "HSE06-D3(BJ)": 8.29}}]}, "structures": {"about": "Positions in Å of the reacting groups and the atoms that hold them, with the vacuum along +z. The slab is periodic in its plane, so two bonded atoms may be printed a cell apart. The minima and saddles are r²SCAN+rVV10's.", "the path's start": "Si11 8.42 7.72 14.98; Si12 10.83 7.69 14.99; Ge23 7.77 5.76 13.79; Si24 11.43 5.76 13.77; Si27 7.79 9.63 13.76; Si28 11.43 9.61 13.77; H159 11.34 7.69 16.39; Cl160 7.67 7.74 16.93", "the surface after the step": "Si11 8.78 7.71 14.56; Si12 10.98 7.69 15.20; Ge23 7.77 5.72 13.80; Si24 11.42 5.81 13.81; Si27 7.80 9.67 13.76; Si28 11.42 9.57 13.80"}, "run_times": ["relaxations with the learned potential PET-MAD and D3(BJ) (160 atoms): 28 s on 8 vCPUs (AMD EPYC).", "search for the step's paths with the learned potential PET-MAD and D3(BJ) (160 atoms): 3,077 s on 16 vCPUs (AMD EPYC).", "r²SCAN+rVV10 relaxation in our DFT code, with the learned potential PET-MAD choosing the steps, 4 runs (158 to 160 atoms): 100 to 114 s each on 16 vCPUs (AMD EPYC, Intel Xeon).", "r²SCAN+rVV10 single point in our DFT code, with a search for lower electronic states, 7 runs (158 to 160 atoms): 114 to 327 s each on 16 vCPUs (AMD EPYC, Intel Xeon).", "r²SCAN+rVV10 search for saddles and their ends in our DFT code, with the learned potential PET-MAD choosing the steps (160 atoms): 14,095 s on 16 vCPUs (AMD EPYC).", "r²SCAN+rVV10 relaxation of a molecule in our DFT code, with the learned potential PET-MAD choosing the steps (2 atoms): 24 s on 8 vCPUs (AMD EPYC).", "r²SCAN+rVV10 single point of a molecule in our DFT code, with a search for lower electronic states (2 atoms): 26 s on 8 vCPUs (AMD EPYC).", "rev-vdW-DF2 single point of a molecule in our DFT code, with a search for lower electronic states (2 atoms): 10 s on 8 vCPUs (AMD EPYC).", "RPBE single point of a molecule in our DFT code, with a search for lower electronic states (2 atoms): 11 s on 8 vCPUs (AMD EPYC).", "HSE06-D3(BJ) single point of a molecule in our DFT code, with a search for lower electronic states (2 atoms): 22 s on 8 vCPUs (AMD EPYC).", "ωB97M-V single point of a molecule in our DFT code, with a search for lower electronic states (2 atoms): 52 s on 8 vCPUs (AMD EPYC).", "rev-vdW-DF2 single point in our DFT code, with a search for lower electronic states, 2 runs (158 to 160 atoms): 96 to 112 s each on 16 vCPUs (AMD EPYC).", "RPBE single point in our DFT code, with a search for lower electronic states, 2 runs (158 to 160 atoms): 78 to 85 s each on 16 vCPUs (AMD EPYC).", "HSE06-D3(BJ) single point in our DFT code, with a search for lower electronic states, 2 runs (158 to 160 atoms): 23 to 25 s each on one H200.", "ωB97M-V single point in our DFT code, with a search for lower electronic states, 2 runs (158 to 160 atoms): 58 to 66 s each on one H200.", "r²SCAN+rVV10 force constants by finite differences in our DFT code, 2 runs (158 to 160 atoms): 651 to 804 s each on 16 vCPUs (AMD EPYC).", "r²SCAN+rVV10 force constants by finite differences in our DFT code (2 atoms): 22 s on 8 vCPUs (AMD EPYC).", "single points of a molecule or a capped cluster in HSE06-D3(BJ), ωB97M-V, r²SCAN+rVV10, in a triple-zeta basis, in our DFT code, 3 runs (2 to 23 atoms): 7 to 59 s each on 8 vCPUs (AMD EPYC).", "CCSD(T) of a molecule or a capped cluster in a triple-zeta basis, with MP2 in a quadruple-zeta one, in our DFT code, 2 runs (21 to 23 atoms): 106 to 212 s each on 32 vCPUs (AMD EPYC, Intel Xeon).", "CCSD(T) of a molecule or a capped cluster in a triple-zeta basis, with MP2 in a quadruple-zeta one, in our DFT code (2 atoms): 8 s on 8 vCPUs (AMD EPYC)."]}